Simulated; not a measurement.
{"formula": "Y2NiTiO6", "space_group": "R3", "property": "relaxed structure and formation energy", "method": {"name": "r²SCAN+U (U = 2.4 eV on Ni and 1.4 eV on Ti)", "program": "dft", "known_error": "On oxides and halides with a U in our tests, it missed measured formation enthalpies by 0.03 eV per atom and volumes by 1% on average. Its competing phases and elements may have used any of our builds. Put on one zero, their energies agreed within 0.13 meV per atom in nine of ten, but about one magnetic run in fifty ended in another state."}, "notes": ["A learned potential took the relaxation's first steps, and DFT finished it. No distortion of lower symmetry was looked for, except any that an order of spins or orbitals brings, so the crystal may be unstable against one.", "The hull is built from a list of measured and predicted phases of these elements, in the same method. Most of those were relaxed by a learned potential and then loosely by DFT, which in a few left the potential's cell as it was.", "The energies of the metals with a U, and of O₂, F₂ and Cl₂, each have a shift that is fitted to measured formation enthalpies.", "A label such as Y1 counts that element's sites, in the structure's order.", "The formation energy is relative to hcp Y (ferromagnetic in r²SCAN, unlike the real metal; the moments lower that metal by about 40 meV per Y atom), Ni's fitted energy, Ti's fitted energy and O₂'s fitted energy.", "Our list of phases has no other structure of this formula, so none was compared.", "Its gap is called direct or indirect in the zone of the magnetic cell, which is twice as large as the crystal's primitive cell and folds its bands.", "In our tests on oxides of divalent Mn or Ni, the gap in r²SCAN with a U was mostly too narrow, by up to 1.8 eV.", "r²SCAN+U can choose the wrong magnetic order, or give one to a crystal that really has none."], "structure": {"cell": {"a": 5.44, "c": 13.632}, "sites": [["Y", "3a", 0, 0, 0], ["Y", "3a", 0, 0, 0.4985], ["Ni", "3a", 0, 0, 0.7238], ["Ti", "3a", 0, 0, 0.2241], ["O", "9b", 0.0691, 0.7339, 0.2932], ["O", "9b", 0.0758, 0.36, 0.7961]], "relaxed_in": "r²SCAN+U (U = 2.4 eV on Ni and 1.4 eV on Ti)", "before_relaxation": {"source": "a calculated one from the Alexandria database", "space_group": "R3", "cell": {"a": 5.479, "c": 13.856}, "sites": [["Y", "3a", 0, 0, 0], ["Y", "3a", 0, 0, 0.4977], ["Ni", "3a", 0, 0, 0.7219], ["Ti", "3a", 0, 0, 0.2222], ["O", "9b", 0.0679, 0.7333, 0.29], ["O", "9b", 0.0744, 0.3604, 0.7931]]}}, "values": {"formation_energy_eV_per_atom": -3.219, "energy_above_hull_meV_per_atom": 54, "band_gap_eV": 3.58, "gap_is_direct": false, "least_direct_gap_eV": 3.64, "density_g_per_cm3": 5.42, "volume_Å3_per_atom": 11.64, "magnetic_order": "antiferromagnetic", "kind_of_order_is_decided_in_this_method": true, "net_moment_μB_per_formula_unit": 0.0, "dimensions_of_bonding": 3, "is_polar": true, "nearest_neighbours_Å": {"Ti–O": 1.92, "Ni–O": 2.04, "Y–O": 2.21}, "neighbours": {"Y1": "6 O (3 at 2.25 and 3 at 2.35 Å)", "Y2": "6 O (3 at 2.21 and 3 at 2.40 Å)", "Ni": "6 O (3 at 2.04 and 3 at 2.12 Å) [NiO₆ octahedron, angles 85 to 99°]", "Ti": "6 O (3 at 1.92 and 3 at 2.02 Å) [TiO₆ octahedron, angles 83 to 98°]", "O1": "1 Ti at 1.92 Å, 1 Ni at 2.12 Å and 2 Y at 2.25 and 2.40 Å", "O2": "1 Ti at 2.02 Å, 1 Ni at 2.04 Å and 2 Y at 2.21 and 2.35 Å"}, "shortest_distances_of_other_pairs_Å": {"Y–Ti": 3.06, "Y–Ni": 3.07, "Y–Y": 3.86, "Ni–Ti": 3.87}, "lowest_mixture_of_other_formulas": [{"formula": "Y2TiO5", "space_group": "Pnma", "share_of_atoms": 0.8, "formation_energy_eV_per_atom": -3.783, "structure_is_from": "the Materials Project"}, {"formula": "NiO", "space_group": "Fm-3m", "share_of_atoms": 0.2, "formation_energy_eV_per_atom": -1.234, "structure_is_from": "the Materials Project"}], "energy_above_that_mixture_meV_per_atom": 54}, "notes_on_the_results": {"notes": ["Through its 6 O, Y1 shares a face with 1 Ti, edges with 3 Ni, and corners with 6 Y (Y–O–Y 113 to 116°) and 3 Ti. Through its 6 O, Y2 shares a face with 1 Ni, edges with 3 Ti, and corners with 6 Y (Y–O–Y 113 to 116°) and 3 Ni. Through its 6 O, Ni shares a face with 1 Y, edges with 3 Y, and corners with 3 Y and 6 Ti. Through its 6 O, Ti shares a face with 1 Y, edges with 3 Y, and corners with 3 Y and 6 Ni.", "Occupations of the d shells' natural orbitals, out of 1 for each spin, with U = 2.4 eV on Ni and 1.4 eV on Ti: Ni, majority 1.00 × 2, 0.99 × 3 and minority 0.99 × 3, 0.15 × 2; Ti, 0.30 × 2, 0.17 × 3 in both spins."]}, "run_times": {"relaxation_and_ground_state": ["The learned potential PET-OMat, first guess at the structure, which DFT may not use (10 atoms): 11 s on 4 vCPUs (AMD EPYC).", "r²SCAN+U single point, 7 runs: from 6 s (10 atoms, 98 k-points, light settings) to 29 s (10 atoms, 7×7×7 k-mesh, spin-polarised) on 4 vCPUs (AMD EPYC), summing to 97 s.", "r²SCAN+U single point, 4 runs (spin-polarised): from 10 s (10 atoms, 392 k-points) to 16 s (20 atoms, 196 k-points) on 16 vCPUs (AMD EPYC), summing to 52 s.", "r²SCAN+U relaxation (10 atoms, 98 k-points, spin-polarised, 6 steps): 13 s on 16 vCPUs (AMD EPYC).", "r²SCAN+U single point with band energies, 3 runs (20 atoms, 196 k-points, spin-polarised): from 17 s (bands at 30 k-points) to 22 s (bands at 48 k-points) on 16 vCPUs (AMD EPYC), summing to 60 s.", "Together these used 41 vCPU-minutes."]}}